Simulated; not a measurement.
{"step": "SiH3SiH2SiH2* → SiH3SiH2* + SiH2*", "face": "Ti₅Si₃(0001)", "about": "Part of a network of reactions for the thermal atomic layer deposition of Ti5Si3 on itself. The slab was cut from the crystal at rev-vdW-DF2's lattice (a = 7.444, c = 5.105 Å), and is 7.7 Å thick, with its lowest 53% of atoms held and Si and Ti outermost. In rev-vdW-DF2 it had the lowest surface energy of 13 endings of 3 low-index faces that aren't polar, each in its smallest cell, at chemical potentials midway between those of the film's equilibria with its two neighbouring solids. It's a magnet in rev-vdW-DF2, with up to 0.3 μB on an atom, and the learned potentials that proposed its structures take no spin. In rev-vdW-DF2's tests of this slab with Cl, CO and an adatom, a finer k-mesh than the energies' moved an energy of adsorption by up to 0.005 eV (0.2%), and more held layers by 0.08 eV (3.8%), where the percentages are of those energies' mean size. The moments lie in the slab's held underside, and the calculated crystal has none. They vary by a few μB a cell with the method and the k-mesh, at little cost in energy. r²SCAN+rVV10 would make the clean slab a stronger magnet, and 10 meV an atom lower than without spin, but that state isn't used.", "method": "Plane-wave PAW DFT in our DFT code. rev-vdW-DF2 made the structures and vibrations, from starts that learned potentials proposed, and r²SCAN+rVV10, optB88-vdW and RPBE are single points on those structures. optB88-vdW is close kin to rev-vdW-DF2, so their agreement shows little, and RPBE has no dispersion, so it binds large fragments too weakly. A star marks what is adsorbed. Each fragment is alone in its cell on a clean face, where a film that grows is crowded and rough. Energies are electronic, with no zero-point energy unless they say so. The slab is Ti54Si36, with its lowest 48 atoms held, in a cell of 1.44 nm² by 25 Å, with a dipole correction. Its k-mesh is 2×2 shifted for structures and 3×3 shifted for energies, which are extrapolated from a Gaussian smearing of 0.2 eV. Each energy had a search for lower electronic states. rev-vdW-DF2's also tested for a magnet, and the other methods have spin only where it found one. Wavenumbers are with the slab held still, so by the reduced mass the stretch of a bond to one of its atoms is too low, by up to about half where that atom is much the lighter. Reactants and products are each at their lowest found, and apart, from runs that aren't among those timed here. Atoms count as bonded within 1.22 times the sum of their covalent radii plus 0.1 Å, and hollows of different stacking aren't told apart.", "search": "The learned potential PET-MAD began 18 scans and 40 guesses with the bonds half made, and refined the lowest, which it also tried at 24 other places. Another learned potential climbed from 32 copies of the lowest tops. DFT tried 2 of the lowest paths, and a lower one may exist. Moves between sites and conformers are taken to be faster than the step. One calculator jumped between all these structures, which is the likely cause of any warning on its trajectory's energy.", "known_errors": ["Against 15 barriers of small molecules on Ru, Rh, Ir and NiAl, derived from measurements (three are those of functionals that match molecular beams, one of them RPBE), the mean absolute error was 0.41 eV (46% of the mean size) in rev-vdW-DF2, 0.50 (55%) in r²SCAN+rVV10, 0.35 (39%) in optB88-vdW and 0.16 (18%) in RPBE. On average rev-vdW-DF2 put the 7 from the gas 0.56 eV (77%) too low, the 5 splittings on the surface 0.29 eV (31%) too low and the 3 recombinations 0.28 eV (22%) too high. In rev-vdW-DF2, 29 differences between them of over 0.2 eV (0.87 on average) were 58% off, and 86% had the right sign. So rev-vdW-DF2 missed our pass mark (0.2 eV and 25%, with differences under 50% off and 85% right in sign). RPBE met it. Trends between faces are barely tested. No measured case had a halogen, a precursor or a large ligand, or was on Mo or a silicide.", "A random 162 steps were searched again on PET-MAD alone, about three times as hard and from another seed. In rev-vdW-DF2 its top was over 0.1 eV lower (about 14% of a typical barrier) in 24, and that much higher in 11. Only 10 of the lower ones were converged saddles that lead to the products, and those were at most 0.5 eV lower.", "As a test of the program alone, VASP made r²SCAN+rVV10 single points on the same structures for 1099 steps of smaller fragments without spin. Its barriers differed from our DFT code's by a mean 0.004 eV (0.6% of their mean size), and by at most 0.03."], "outcome": "On the lowest proposed path DFT couldn't converge this step's saddle, so the barrier is only an estimate, which may be too high or too low. The top is no stationary point: DFT relaxed it with its reacting coordinates held where PET-MAD's path was highest, and with springs on any other bond within the adsorbate that was about to part. ", "reaction_energy_eV": {"rev-vdW-DF2": -0.8, "r²SCAN+rVV10": -0.81, "optB88-vdW": -0.9, "RPBE": -0.72, "range": "0.18 eV, 22% of their mean size (0.10 eV without RPBE)", "signs": "agree"}, "in_rev-vdW-DF2": {"apart": {"SiH3SiH2SiH2*": "Si to 3 Si and 3 Ti; H to 1 Ti (×4); Si to 1 Ti; Si to 3 Ti", "SiH2*": "Si to 3 Ti; H to 1 Ti (×2)", "SiH3SiH2*": "Si to 3 Ti; H to 1 Ti (×3); Si to 1 Ti"}, "at_the_top": {"bonds_to_the_slab_Å": {"Si1–Si(s)": [2.51, 2.8], "Si1–Ti(s)": [2.56, 2.73, 3.14], "H3–Ti(s)": [1.98], "Si4–Si(s)": [2.54], "Si4–Ti(s)": [2.54, 2.75], "H5–Ti(s)": [1.95], "Si7–Si(s)": [2.44], "Si7–Ti(s)": [2.48, 2.56], "H8–Ti(s)": [1.82], "H10–Ti(s)": [1.89]}, "own_bonds_Å": {"Si1–H2": 1.5, "Si1–H3": 1.61, "Si1–Si4": 2.55, "Si4–H5": 1.6, "Si4–H6": 1.5, "Si4–Si7": 2.79, "Si7–H8": 1.74, "Si7–H9": 1.49, "Si7–H10": 1.63}, "bader_charge_e": -1.39, "bader_charges_e": {"Si1": 0.94, "Si4": 0.83, "Si7": 1.12}, "work_function_eV": {"clean": 4.54, "with_it": 4.47}, "d_band_centre_of_the_bonded_atoms_when_clean_eV": 1.0, "moment_of_the_cell_μB": {"clean": 2.07, "with_it": 0.84}, "largest_move_of_a_slab_atom_Å": 0.36, "wavenumbers_cm-1": "98i 127 138 172 194 204 280 288 337 421 446 481 505 510 516 554 626 627 682 1017 1109 1175 1325 1419 1455 1519 1535 2053 2115 2160", "structure_Å": "Si1 0.00 0.00 1.32; H2 0.33 -0.86 2.51; H3 -1.47 0.50 1.74; Si4 1.12 2.23 1.83; H5 2.59 1.60 1.81; H6 0.91 2.51 3.29; Si7 2.41 4.70 1.75; H8 0.69 4.85 1.59; H9 2.38 5.14 3.18; H10 3.98 4.24 1.73; Ti(s) 0.32 -0.49 -1.17; Ti(s) 2.47 1.31 -0.11; Ti(s) -2.32 0.46 -0.05; Si(s) -1.51 -1.94 -0.02; Si(s) -0.16 1.88 -0.33; Ti(s) 0.85 4.18 -0.10; Ti(s) 4.04 4.21 -0.16; Si(s) 2.45 6.28 -0.10"}}, "doubts": ["Some of these results are doubtful; see the notes after them."], "notes_on_the_results": {"doubts": ["SiH3SiH2SiH2* has no spin in r²SCAN+rVV10, which would make the slab a stronger magnet. Its energy includes rev-vdW-DF2's change with spin less the clean slab's, of -0.02 eV.", "SiH3SiH2SiH2* had the program's warning on its electronic state: unconfirmed state.", "SiH2* has no spin in r²SCAN+rVV10, which would make the slab a stronger magnet. Its energy includes rev-vdW-DF2's change with spin less the clean slab's, of -0.01 eV.", "SiH2* had the program's warning on its electronic state: unconfirmed state.", "SiH3SiH2* has no spin in r²SCAN+rVV10, which would make the slab a stronger magnet. Its energy includes rev-vdW-DF2's change with spin less the clean slab's, of -0.01 eV.", "SiH3SiH2* had the program's warning on its electronic state: unconfirmed state.", "The top has no spin in r²SCAN+rVV10, which would make the slab a stronger magnet. Its energy includes rev-vdW-DF2's change with spin less the clean slab's, of -0.02 eV.", "The top had the program's warning on its electronic state: unconfirmed state."]}, "run_times": ["a search for a fragment's poses with the learned potential PET-MAD (100 atoms): 878 s on 16 vCPUs (Intel Xeon).", "a search for a step's saddles with the learned potential PET-MAD (100 atoms): 1,039 s on 16 vCPUs (AMD EPYC).", "rev-vdW-DF2 search for a saddle and its ends in our DFT code, with the learned potential PET-MAD choosing the steps, 2 runs (100 atoms): 1,354 to 7,515 s each on 16 vCPUs (Intel Xeon).", "rev-vdW-DF2 relaxation of a slab in our DFT code (90 atoms): 360 s on 16 vCPUs (AMD EPYC).", "rev-vdW-DF2 single point on a slab in our DFT code, with a search for lower electronic states, 5 runs (90 to 100 atoms): 38 to 9,352 s each on 16 vCPUs (AMD EPYC, Intel Xeon).", "r²SCAN+rVV10 single point on a slab in our DFT code, with a search for lower electronic states, 2 runs (90 to 100 atoms): 159 to 334 s each on 16 vCPUs (AMD EPYC, Intel Xeon).", "optB88-vdW single point on a slab in our DFT code, with a search for lower electronic states, 2 runs (90 to 100 atoms): 889 to 1,045 s each on 16 vCPUs (AMD EPYC).", "RPBE single point on a slab in our DFT code, with a search for lower electronic states, 2 runs (90 to 100 atoms): 862 to 1,175 s each on 16 vCPUs (AMD EPYC).", "searches for saddles and their ends with a learned potential, and not DFT (100 atoms): 24 s on one shared H100.", "rev-vdW-DF2 force constants of an adsorbate by finite differences in our DFT code, 2 runs (100 atoms): 914 to 1,028 s each on 16 vCPUs (AMD EPYC)."]}